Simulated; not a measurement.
{"formula": "Cs3FeBr5", "space_group": "I4/mcm", "property": "magnetic ordering temperature, exchange couplings and magnons", "method": {"name": "r²SCAN+U+rVV10 (U = 2.5 eV on Fe) fit to collinear orders' energies, with a classical Monte Carlo", "program": "The DFT code and UppASD 6.0.2", "known_error": "On oxides and fluorides with a U it was mostly too low, and came within a quarter of the measured ordering temperature for 7 of 9 in our first test but only 1 of 11 in a second, where it gave 0.1 to 2 times the measured one, and it was far too high for a ferromagnetic iodide."}, "notes": ["These values belong to the calculated collinear order, which may well not be the real one, and another order would have others.", "The couplings are from the energies of collinear orders, with the relaxed crystal held. 8 runs were made, in cells of up to 36 atoms. The k-meshes have 8 to 16 points.", "The model leaves out anisotropy, which can hold a collinear order against a small gain.", "The Curie–Weiss temperature is much rougher than an ordering temperature, and can have the wrong sign where couplings compete.", "A coupling's neighbours are the number of such pairs that an atom of its first site has, on average.", "With the same couplings, quantum spins S would have mean-field and Curie–Weiss temperatures (S + 1)/S times as large as these classical ones.", "With a U the couplings and magnons may still be too strong. Classical spins order too low, which can hide that in the temperature.", "The remaining notes are on the crystal's structure and ground state.", "In our tests on five chlorides and bromides, the gap in r²SCAN with a U was up to 1.5 eV too narrow.", "r²SCAN+U+rVV10 can choose the wrong magnetic order, or give one to a crystal that really has none."], "caution": "Some of these results are doubtful; see the notes after them.", "structure": {"cell": {"a": 9.426, "c": 15.437}, "sites": [["Cs", "4a", 0, 0, 0.25], ["Cs", "8h", 0.157, 0.657, 0], ["Fe", "4b", 0, 0.5, 0.25], ["Br", "4c", 0, 0, 0], ["Br", "16l", 0.1467, 0.6467, 0.3457]], "relaxed_in": "r²SCAN+U+rVV10 (U = 2.5 eV on Fe)", "starting_structure": "a calculated one from the Materials Project"}, "values": {"curie_temperature_K": null, "mean_field_temperature_K": null, "curie_weiss_temperature_K": -0.12, "model_keeps_the_order": false, "magnon_bandwidth_meV": null, "mean_spins_with_what_they_induce_μB": {"Fe": 4.0}, "chief_couplings": [{"pair": "Fe–Fe", "distance_Å": 6.67, "neighbours": 4, "J_meV": 0.02}, {"pair": "Fe–Fe", "distance_Å": 7.72, "neighbours": 2, "J_meV": -0.06}]}, "ground_state": {"method": "r²SCAN+U+rVV10", "program": "dft", "energy_above_hull_meV_per_atom": 10, "magnetic_order": "ferromagnetic", "kind_of_order_is_decided_in_this_method": false}, "notes_on_the_results": {"notes": ["They are fitted to E = −Σ J e·e over pairs of unit vectors, so a positive J favours parallel spins. There are 2 couplings, out to 7.7 Å, which take in those of longer bonds. The fit misses the energies by 0.01 meV per spin, where those energies span 0.22 meV per spin. One of the orders lies 0.13 meV per spin below the calculated order.", "All of one atom's couplings add up to: Fe −0.03 meV.", "Cooled in UppASD, the model ends in another collinear order, 0.12 meV per spin below this order. In that state the Fe–Fe pairs at 7.72 Å that are parallel in this order have a mean cosine of −1.00.", "In a classical Monte Carlo (UppASD) the cooled state orders at 0.54 K, against 0.81 K in mean field. Since that state isn't the collinear order that was calculated, neither of its temperatures is given as a value.", "The remaining notes are on the crystal's structure and ground state.", "The magnetic order is undecided, since the lowest states are too close to rank with confidence.", "The gap depends on the order: in r²SCAN+U+rVV10 and on the same k-points, another state, with opposed spins and no net moment, has a gap that is 0.08 eV wider."]}, "run_times": {"this_property": ["r²SCAN+U+rVV10 single point, 2 runs (18 atoms, 16 k-points, spin-polarised): 27 s each on 4 vCPUs (AMD EPYC).", "r²SCAN+U+rVV10 single point, 6 runs (36 atoms, 8 k-points, spin-polarised): 13 to 35 s each on 16 vCPUs (AMD EPYC), summing to 2.3 min.", "UppASD, classical Heisenberg Monte Carlo temperature scan with the model's ground state (2 spins and 6 couplings per cell, supercells of some thousands of spins): 22 s on 16 vCPUs (Intel Xeon).", "Together these used 46 vCPU-minutes."]}}